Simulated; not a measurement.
{"formula": "Bi4MnTe7", "space_group": "C2/m", "property": "refractive index and optical absorption", "method": {"name": "r²SCAN+rVV10 by independent particles, moved to HSE06's gap, without excitons, local fields, phonons or spin–orbit coupling", "program": "dft", "known_error": "In our test on PbTe, whose gap spin–orbit coupling nearly closes, this method falsely made it a solar cell of 28% efficiency."}, "notes": ["In a magnet one shift for all transitions is crude, and those within an ion's own shell, which colour many such crystals, are missing. With Bi, spin–orbit coupling could lower the edge by anything from almost nothing to about 1.2 eV, and no value from this spectrum is corrected for that. If p, d or f levels of Bi and Te form a band edge, spin–orbit coupling mixes them, which can brighten a weak or forbidden transition, though not one that parity forbids, and can shrink the spread between polarisations.", "Spin–orbit coupling, which is left out, may change the gap and this spectrum.", "The onsets share the error of HSE06's gap. In our tests on 44 magnetic insulators of 3d metals, HSE06 missed the measured gap, mostly an edge of absorption, by 0.7 eV on average, and was usually too wide.", "The remaining notes are on the crystal's structure and ground state.", "A non-collinear magnetic order, of which none was calculated, may be lower.", "The ground state's band edges weren't searched for again with spin–orbit coupling, so its gap with that may be too wide. The ground state's two gaps alone don't show whether spin–orbit coupling has inverted the bands.", "Without spin–orbit coupling, the gap in r²SCAN+rVV10 of a compound of Pb, Bi or Po can be far wider than the real one, as it is in PbTe and Bi₂Te₃.", "With spin–orbit coupling a gap in r²SCAN+rVV10 is usually too narrow, unless the bands are inverted, so it needn't be nearer the real one than the gap without.", "r²SCAN+rVV10 can choose the wrong magnetic order, or give one to a crystal that really has none."], "caution": "Some of these results are doubtful; see the notes after them.", "structure": {"cell": {"a": 14.332, "b": 4.37, "c": 13.321, "beta": 105.26}, "sites": [["Bi", "4i", 0.1246, 0, 0.4314], ["Bi", "4i", 0.323, 0, 0.1575], ["Mn", "2a", 0, 0, 0], ["Te", "2d", 0, 0.5, 0.5], ["Te", "4i", 0.0244, 0, 0.7993], ["Te", "4i", 0.26, 0, 0.6491], ["Te", "4i", 0.3515, 0, 0.9464]], "relaxed_in": "r²SCAN+rVV10", "starting_structure": "a guess, made by putting other elements into another crystal's structure, and relaxing or resizing it with learned potentials"}, "values": {"refractive_index_at_long_wavelengths": 4.53, "electronic_permittivity": 20.5, "refractive_index_at_589_nm": 5.63, "refractive_index_at_589_nm_by_polarisation": {"along b": 5.88, "nearly perpendicular to the bc plane": 5.48, "at 4° from c": 5.56}, "birefringence_at_long_wavelengths": 0.607, "birefringence_at_589_nm": 0.396, "abbe_number": null, "onset_of_direct_absorption_at_1_per_μm_eV": 1.32, "onset_above_band_gap_eV": 0.15, "onset_of_direct_absorption_at_10_per_μm_eV": 1.53, "direct_absorption_at_589_nm_per_μm": 62, "efficiency_of_an_ideal_solar_cell_0.5_μm_thick_by_direct_absorption_percent": 28.5}, "ground_state": {"method": "r²SCAN+rVV10", "program": "dft", "energy_above_hull_meV_per_atom": 40, "magnetic_order": "antiferromagnetic"}, "notes_on_the_results": {"notes": ["Spin–orbit coupling takes much of r²SCAN+rVV10's gap, so this spectrum, which lacks it, may be far from the real one.", "Every transition is moved up by 0.31 eV, which makes the least direct gap 1.23 eV, as in HSE06. The band gap in HSE06 is 1.17 eV, and without phonons nothing is absorbed between the two.", "The transition across r²SCAN+rVV10's least direct gap is weak: its Kane energy 2|p|²/m is 0.03 eV, as a mean over polarisations. The first transition at that point whose mean Kane energy is 1 eV or more lies 0.17 eV higher.", "Some polarisation reaches 1 per μm at 1.30 eV, and at 1.40 eV all of them do, a spread of 0.10 eV. The first polarisation lies along b and the last at 52° from c, 90° apart.", "Up to 8 eV, the mean ε₂, smoothed by 0.1 eV, has a peak of 36 at 2.5 eV.", "Light of 589 nm lies above the direct gap, so the index there is the real part of a complex one, which we haven't tested and which can change fast with the wavelength. The mean index doesn't rise from 656 nm to 486, where it is 6.21 and 4.75, so it has no Abbe number.", "Sunlight (AM1.5G) offers 41.6 mA/cm² above the band gap of 1.17 eV, of which a film 500 nm thick on a mirror, with no reflection at its front, absorbs 35.6 by direct transitions. With only the radiative loss of a perfect absorber with that gap, a film's efficiency would be 28.5%."]}, "run_times": {"this_property": ["HSE06 single point with band energies (24 atoms, 15 k-points, bands at 9 k-points, spin-polarised): 91 s on 32 vCPUs (AMD EPYC).", "PBEsol+U single point (24 atoms, 5 k-points, spin-polarised): 15 s on 4 vCPUs (AMD EPYC).", "HSE06 single point (24 atoms, 15 k-points, spin-polarised): 41 s on 32 vCPUs (AMD EPYC).", "r²SCAN+rVV10 single point with independent-particle optics (24 atoms, 60 k-points, 335 bands, k·p interpolation between the k-points, spin-polarised): 2.7 min on 16 vCPUs (AMD EPYC).", "r²SCAN+rVV10 single point with independent-particle optics (24 atoms, 60 k-points, 1 k-point for the optics, 50 empty bands, spin-polarised): 1.8 min on 16 vCPUs (AMD EPYC).", "Together these used 2.4 vCPU-hours."]}}